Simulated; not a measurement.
{"formula": "C2H6CoO6", "space_group": "P2_1/c", "property": "effective masses", "method": {"name": "r²SCAN+U+rVV10 without spin–orbit coupling or phonons, as the bare bands' conductivity masses, averaged over each edge's carriers at 300 K", "program": "The DFT code and BoltzTraP2 26.3.1"}, "notes": ["A carrier's mass is the harmonic mean over directions.", "The distance to the next band is the least at one k-point, among the states within 0.1 eV of the edge.", "The moments are held in their order, which a real crystal may have lost at 300 K. Another order, even of nearly the same energy, can halve or double a heavy mass.", "Values are capped at 50 mₑ. A heavier mass is only rough, and the interpolation's noise can make it far too light.", "These masses can depend strongly on the U, and with the same U two codes differed by a quarter in one of our tests. Real carriers in such a crystal may hop as small polarons, which are left out.", "Coordinates of k are in the reciprocal axes of the conventional cell.", "The remaining notes are on the crystal's structure and ground state.", "In our tests on oxides, the gap in r²SCAN with a U missed measured ones by 0.5 eV on average, and was about as often too wide as too narrow.", "r²SCAN+U+rVV10 can choose the wrong magnetic order, or give one to a crystal that really has none."], "caution": "Some of these results are doubtful; see the notes after them.", "values": {"electron_mass_mₑ": "over 50", "electron_masses_by_direction_mₑ": {"along c": "over 50", "along b": "over 50", "normal to the bc plane": "over 50"}, "electron_density_of_states_mass_mₑ": 22, "effective_density_of_conduction_states_at_300_K_per_cm3": 2.6e+21, "conduction_bottom_at": "zone-boundary point k = (0, 0, 0.5)", "distance_to_the_next_conduction_band_of_its_spin_eV": 0.28, "hole_mass_mₑ": 36, "hole_masses_by_direction_mₑ": {"along b": 24, "along a": 26, "normal to the ab plane": "over 50"}, "hole_density_of_states_mass_mₑ": 14, "effective_density_of_valence_states_at_300_K_per_cm3": 1.4e+21, "valence_top_at": "zone-boundary point k = (0.5, 0.5, −0.5)", "distance_to_the_next_valence_band_of_its_spin_eV": 0.1}, "structure": {"cell": {"a": 8.612, "b": 7.022, "c": 9.19, "beta": 97.24}, "sites": [["Co", "2a", 0, 0, 0], ["Co", "2d", 0.5, 0, 0.5], ["H", "4e", 0.036, 0.1563, 0.2759], ["H", "4e", 0.1699, 0.0347, 0.616], ["H", "4e", 0.2029, 0.0956, 0.2351], ["H", "4e", 0.2628, 0.6134, 0.446], ["H", "4e", 0.2886, 0.1054, 0.9802], ["H", "4e", 0.4139, 0.7345, 0.7402], ["C", "4e", 0.1722, 0.6078, 0.0664], ["C", "4e", 0.472, 0.2066, 0.2149], ["O", "4e", 0.0608, 0.7187, 0.0821], ["O", "4e", 0.0941, 0.1195, 0.1944], ["O", "4e", 0.2201, 0.0146, 0.9216], ["O", "4e", 0.2868, 0.6504, 0.9991], ["O", "4e", 0.4056, 0.0922, 0.2919], ["O", "4e", 0.4141, 0.2415, 0.5882]], "relaxed_in": "r²SCAN+U+rVV10 (U = 2.3 eV on Co)", "starting_structure": "a measured one from the Crystallography Open Database"}, "ground_state": {"method": "r²SCAN+U+rVV10", "program": "dft", "energy_above_hull_meV_per_atom": 82, "magnetic_order": "antiferromagnetic"}, "notes_on_the_results": {"notes": ["The conduction band comes within 0.02 eV of its bottom at the zone-boundary point k = (0.5, 0.5, −0.5) too.", "Electrons, whose edge lies at the zone-boundary point k = (0, 0, 0.5): 130 mₑ along c, 870 along b and 17000 normal to the bc plane, with a harmonic mean of 340. Their band comes within 0.02 eV of that edge at the zone-boundary point k = (0.5, 0.5, −0.5), where the gap counts as direct. Their density-of-states mass, with all bands and valleys, is 22.1 mₑ. At the edge's own wavevector, the next band of its spin lies 0.33 eV higher. Among the states within 0.1 eV of the edge, that vertical distance falls to about 0.28 eV.", "Holes, whose edge lies at the zone-boundary point k = (0.5, 0.5, −0.5): 24.1 mₑ along b, 25.6 along a and 540 normal to the ab plane, with a harmonic mean of 36.5. Their density-of-states mass, with all bands and valleys, is 14.3 mₑ. At the edge's own wavevector, the next band of its spin lies 0.18 eV lower. Among the states within 0.1 eV of the edge, that vertical distance falls to about 0.10 eV."], "on_the_method": {"known_error": "We have no test on magnets or on bands as narrow as its electrons' and holes', whose masses depend strongly on the functional and the U, and whose real carriers often hop as small polarons."}}, "run_times": {"this_property": ["r²SCAN+U+rVV10 single point with band energies, 4 runs (60 atoms, 72 k-points, spin-polarised): from 80 s (bands at 46 k-points) to 4.0 min (bands at 320 k-points) on 16 vCPUs (AMD EPYC), summing to 11 min.", "BoltzTraP2, band interpolation and Boltzmann transport (60 atoms, 20 bands, 251 irreducible k-points): 5 s on 4 vCPUs (Intel Xeon).", "Together these used 3.0 vCPU-hours."]}}